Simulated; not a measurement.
{"formula": "K3B6O10Br", "space_group": "R3m", "property": "electric field gradients and quadrupole couplings", "method": {"name": "r²SCAN", "program": "dft", "known_error": "In our tests on 74 crystals, 83 quadrupole couplings of various elements lay typically 10% from the measured ones, and within 25% four times in five, though small ones can be far off."}, "notes": ["The gradients are for atoms at rest. Vzz is the tensor's principal value of largest size. A coupling is the size of eQVzz/h, for the isotope's tabulated quadrupole moment Q (Stone, IAEA, INDC(NDS)-0833, 2021). A site's number counts its element's sites in the structure's order.", "The remaining notes are on the crystal's structure and ground state.", "The gap in r²SCAN is typically 20 to 30% too narrow, by our tests."], "caution": "Some of these results are doubtful; see the notes after them.", "values": {"sites": {"K": {"Vzz_1e21_V_per_m2": 1.54, "asymmetry": 0.36, "isotope": "39K", "quadrupole_coupling_size_MHz": 2.25, "highest_NQR_line_MHz": 1.15}, "B1": {"Vzz_1e21_V_per_m2": 2.6, "asymmetry": 0.07, "isotope": "11B", "quadrupole_coupling_size_MHz": 2.56, "highest_NQR_line_MHz": 1.28}, "B2": {"Vzz_1e21_V_per_m2": 0.65, "asymmetry": 0.23, "isotope": "11B", "quadrupole_coupling_size_MHz": 0.639, "highest_NQR_line_MHz": 0.322}, "O1": {"Vzz_1e21_V_per_m2": -13.6, "asymmetry": 0.0, "isotope": "17O", "quadrupole_coupling_size_MHz": 8.42, "highest_NQR_line_MHz": 2.52}, "O2": {"Vzz_1e21_V_per_m2": 10.5, "asymmetry": 0.88, "isotope": "17O", "quadrupole_coupling_size_MHz": 6.52, "highest_NQR_line_MHz": 1.76}, "O3": {"Vzz_1e21_V_per_m2": 8.35, "asymmetry": 0.05, "isotope": "17O", "quadrupole_coupling_size_MHz": 5.17, "highest_NQR_line_MHz": 1.55}, "Br": {"Vzz_1e21_V_per_m2": -2.58, "asymmetry": 0.0, "Vzz_axis": "along c", "isotope": "79Br", "quadrupole_coupling_size_MHz": 19.3, "highest_NQR_line_MHz": 9.64}}}, "structure": {"cell": {"a": 10.114, "c": 8.859}, "sites": [["K", "9b", 0.1527, 0.8473, 0], ["B", "9b", 0.1501, 0.8499, 0.5538], ["B", "9b", 0.2461, 0.7539, 0.3359], ["O", "3a", 0, 0, 0.6624], ["O", "9b", 0.2222, 0.7778, 0.4928], ["O", "18c", 0.1002, 0.4328, 0.2572], ["Br", "3a", 0, 0, 0.2205]], "relaxed_in": "r²SCAN", "starting_structure": "a measured one from the Crystallography Open Database"}, "ground_state": {"method": "r²SCAN", "program": "dft", "energy_above_hull_meV_per_atom": 0, "magnetic_order": "none"}, "notes_on_the_results": {"notes": ["By Löwdin's projections, Br's p orbital along the axis of Vzz holds 1.93 electrons, and the two across it 1.92 each on average. These counts move charge from anions to cations, so they compare only between sites with like neighbours, and to about 0.03 electron. In our tests an imbalance of under 0.2 electron followed the gradient poorly.", "Where the asymmetry is near 1, Vzz's sign and axis say little."]}, "run_times": {"this_property": ["r²SCAN single point with electric field gradients (20 atoms, 160 k-points): 19 s on 4 vCPUs (AMD EPYC).", "r²SCAN single point (20 atoms, 160 k-points): 28 s on 4 vCPUs (AMD EPYC).", "Together these used 3.1 vCPU-minutes."]}}